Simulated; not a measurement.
{"formula": "CsTl2PbBr5", "space_group": "Immm", "property": "spin–orbit splittings at the band edges", "method": {"name": "r²SCAN with spin–orbit coupling", "program": "dft", "known_error": "In our tests on 11 semiconductors with no atom heavier than tellurium, r²SCAN's split-off energies were typically 5% under the measured ones (in Carrier and Wei, arXiv:cond-mat/0403409), while its gaps are usually too narrow, and its spin splittings have had only one test against measurement (Sakano et al., arXiv:1205.3005)."}, "notes": ["The bands, and so the gap, were made self-consistent with spin–orbit coupling, with no atom moved.", "The crystal has an inversion, which with time reversal keeps every level twofold, so no band's spins are split.", "Coordinates of k are in the reciprocal axes of the conventional cell.", "The remaining notes are on the crystal's structure and ground state.", "Without spin–orbit coupling, the gap in r²SCAN+rVV10 of a halide of Tl or Pb is typically about 10% too narrow.", "With spin–orbit coupling a gap in r²SCAN+rVV10 is usually too narrow, so it needn't be nearer the real one than the gap without."], "values": {"r²SCAN_gap_without_the_coupling_eV": 2.77, "r²SCAN_gap_with_the_coupling_eV": 2.06, "valence_top_at": "zone-boundary point k = (0.5, 0, 0.5)", "conduction_bottom_at": "zone-boundary point k = (0.5, 0, 0.5)", "valence_spin_splitting_meV": 0, "valence_spin_splitting_coefficient_α_eV_Å": 0, "conduction_spin_splitting_meV": 0, "conduction_spin_splitting_coefficient_α_eV_Å": 0}, "structure": {"cell": {"a": 5.7, "b": 7.918, "c": 16.012}, "sites": [["Cs", "2a", 0, 0, 0], ["Tl", "4j", 0.5, 0, 0.2926], ["Pb", "2c", 0.5, 0.5, 0], ["Br", "2d", 0.5, 0, 0.5], ["Br", "8l", 0, 0.2543, 0.3622]], "relaxed_in": "r²SCAN+rVV10", "starting_structure": "a calculated one from the Alexandria database"}, "ground_state": {"method": "r²SCAN+rVV10", "program": "dft", "energy_above_hull_meV_per_atom": 78, "magnetic_order": "none"}, "notes_on_the_results": {"notes": ["Without the coupling, the conduction edge at the zone-boundary point k = (0.5, 0, 0.5) has three levels within 565 meV. With it, the second pair of levels there lies 1.14 eV higher than the first, and the third 1.38 eV higher. The closest fit to one threefold level has a split-off energy of 1.16 eV. That doesn't count as a value, since levels so far apart may be unrelated, and fit by chance.", "Without the coupling, the valence edge isn't a threefold level that lies clear of the other bands, so it gets no split-off energy."]}, "run_times": {"this_property": ["r²SCAN single point, 2 runs (9 atoms): 8 s (24 k-points) and 13 s (120 k-points) on 4 vCPUs (Intel Xeon).", "r²SCAN single point with band energies, 3 runs (9 atoms, 24 k-points): from 10 s (bands at 15 k-points) to 20 s (bands at 48 k-points) on 4 vCPUs (Intel Xeon), summing to 43 s.", "r²SCAN+SOC single point with band energies (9 atoms, 24 k-points, with a search for the band edges over many further k-points): 21 s on 16 vCPUs (Intel Xeon).", "Together these used 9.9 vCPU-minutes."]}}